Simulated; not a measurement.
{"formula": "Y2BiSbO8", "space_group": "Cmmm", "property": "Mössbauer parameters", "of": {"nucleus": "121Sb"}, "method": {"name": "r²SCAN", "program": "dft", "known_error": "In our tests its isomer shifts missed 16 measured ones by 0.5 mm/s on average, and its quadrupole couplings missed 83 measured ones of various elements, three of them Sb's, by 10% in the median."}, "notes": ["The parameters are for atoms at rest. Velocities are for the γ ray of 37.13 keV. The coupling is eQVzz, for the ground level's tabulated quadrupole moment Q of −543 mb (Stone, IAEA, INDC(NDS)-0833, 2021).", "The isomer shift is against InSb, from the density at the nucleus by a straight line that is fitted to the measured shifts of 16 sites. In our tests that line put InSb itself at +0.47 mm/s, and not at zero. How well it ranks similar crystals hasn't been tested.", "Spin–orbit coupling is left out, which can move the gradients at and beside Bi and Sb. In our tests it moved some heavy elements' by next to nothing, and Bi's in Bi₂Se₃ by over half.", "Where the asymmetry is near 1, the signs and Vzz's axis say little."], "structure": {"cell": {"a": 6.912, "b": 7.223, "c": 6.652}, "sites": [["Y", "4k", 0, 0, 0.2558], ["Bi", "2b", 0.5, 0, 0], ["Sb", "2c", 0.5, 0, 0.5], ["O", "4g", 0.206, 0, 0], ["O", "4h", 0.2182, 0, 0.5], ["O", "8n", 0, 0.3181, 0.2629]], "relaxed_in": "r²SCAN", "starting_structure": "a calculated one from the Alexandria database"}, "values": {"sites": {"Sb": {"isomer_shift_mm_per_s": 7.85, "quadrupole_coupling_mm_per_s": 5.75, "Vzz_1e21_V_per_m2": -13.1, "asymmetry": 0.89, "Vzz_axis": "along a (towards a neighbouring O)"}}}, "ground_state": {"method": "r²SCAN", "program": "dft", "energy_above_hull_meV_per_atom": 83, "magnetic_order": "none"}, "notes_on_the_results": {"notes": ["By Löwdin's projections, Sb's valence shell holds 1.01 s and 1.75 p electrons, of which the p orbital along the axis of Vzz holds 0.59 electrons, and the two across it 0.58 each on average. These counts move charge from anions to cations, so they compare only between sites with like neighbours, and to about 0.03 electron. In our tests an imbalance of under 0.2 electron followed the gradient poorly. In a few test crystals an s electron was worth about −19 mm/s of shift, and a p electron +1.", "The remaining notes are on the crystal's structure and ground state.", "At its size, the gap in r²SCAN is typically 20 to 40% too narrow, by our tests, and can be under half the real one."]}, "run_times": {"this_property": ["r²SCAN single point with electric field gradients (12 atoms, 216 k-points): 12 s on 4 vCPUs (AMD EPYC).", "r²SCAN single point (12 atoms, 216 k-points): 12 s on 4 vCPUs (AMD EPYC).", "Together these used 96 vCPU-seconds."]}}